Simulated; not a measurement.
{"formula": "CoCr2TiO6", "space_group": "R3", "property": "magnetic ordering temperature, exchange couplings and magnons", "method": {"name": "r²SCAN linear response, with a classical Monte Carlo", "program": "The DFT code and UppASD 6.0.2"}, "notes": ["The spins are turned slightly, with all the electrons free to relax, and the energy is mapped on E = −Σ J e·e over pairs of unit vectors, so a positive J favours parallel spins.", "In a ferrimagnet the Curie–Weiss temperature describes only the susceptibility far above the transition, and says little about the transition itself.", "The response leaves out the U with which the crystal was relaxed.", "The Curie–Weiss temperature is much rougher than an ordering temperature, and can have the wrong sign where couplings compete.", "A coupling's neighbours are the number of such pairs that an atom of its first site has, on average.", "With the same couplings, quantum spins S would have mean-field and Curie–Weiss temperatures (S + 1)/S times as large as these classical ones.", "An element's sites are numbered as they come in the structure.", "The remaining notes are on the crystal's structure and ground state.", "In our tests on oxides, the gap in r²SCAN with a U missed measured ones by 0.5 eV on average, and was about as often too wide as too narrow.", "r²SCAN+U can choose the wrong magnetic order, or give one to a crystal that really has none."], "values": {"curie_temperature_K": 146, "mean_field_temperature_K": 228, "curie_weiss_temperature_K": -145, "model_keeps_the_order": true, "magnon_bandwidth_meV": 45, "spin_wave_stiffness_meV_Å2": 157, "exchange_stiffness_pJ_per_m": 1.9, "mean_spins_with_what_they_induce_μB": {"Co": 2.92, "Cr1": 2.92, "Cr2": 3.0}, "chief_couplings": [{"pair": "Co–Cr1", "distance_Å": 2.86, "neighbours": 1, "spins": "opposed", "J_meV": -10.6}, {"pair": "Co–Cr1", "distance_Å": 3.37, "neighbours": 3, "spins": "opposed", "J_meV": -15.8}, {"pair": "Co–Cr2", "distance_Å": 2.96, "neighbours": 3, "spins": "opposed", "J_meV": -0.7}, {"pair": "Co–Cr2", "distance_Å": 4.0, "neighbours": 1, "spins": "opposed", "J_meV": -0.5}, {"pair": "Cr1–Cr2", "distance_Å": 3.68, "neighbours": 3, "spins": "parallel", "J_meV": 1.2}, {"pair": "Cr1–Cr2", "distance_Å": 3.71, "neighbours": 3, "spins": "parallel", "J_meV": 1.0}, {"pair": "Cr2–Cr2", "distance_Å": 5.41, "neighbours": 6, "spins": "parallel", "J_meV": -0.37}]}, "structure": {"cell": {"a": 5.038, "c": 13.668}, "sites": [["Co", "3a", 0, 0, 0], ["Cr", "3a", 0, 0, 0.2089], ["Cr", "3a", 0, 0, 0.7076], ["Ti", "3a", 0, 0, 0.5054], ["O", "9b", -0.0003, 0.3148, 0.1155], ["O", "9b", 0.0472, 0.6844, 0.2772]], "relaxed_in": "r²SCAN+U (U = 2.3 eV on Co, 1 eV on Cr and 1.4 eV on Ti)", "starting_structure": "a calculated one from the Alexandria database"}, "ground_state": {"method": "r²SCAN+U", "program": "dft", "energy_above_hull_meV_per_atom": 56, "magnetic_order": "ferrimagnetic"}, "notes_on_the_results": {"notes": ["In this calculation it is an insulator.", "All of one atom's couplings add up to: Co +61.9, Cr1 +65.1, Cr2 +9.26 meV. In such a sum each counts as positive where it favours this order. The model fades them out between 7 and 14 Å, and each sum is of the faded ones, though the chief couplings are given whole. In the model, parallel spins lie 42 meV per spin above this order, with the structure held.", "In the model this order is stable against every small turn, so no spiral, canting or other order lies lower.", "The magnons are from linear spin-wave theory without anisotropy. Their stiffness is the geometric mean of three principal values that run from 130 to 170 meV Å².", "The response is on a k-mesh of 216 points, with a smearing of 0.05 eV.", "For Cr, Mn, Fe and Ni, r²SCAN's couplings are usually too strong (judging by Alaei et al., arXiv:2504.15764). Classical spins order too low, which partly hides that in the temperature."]}, "run_times": {"this_property": ["r²SCAN single point (10 atoms, 162 k-points, spin-polarised, light settings): 31 s on 4 vCPUs (AMD EPYC).", "r²SCAN single point with exchange couplings (10 atoms, 6×6×6 k-mesh, spin-polarised): 4.2 min on 4 vCPUs (Intel Xeon).", "UppASD, classical Heisenberg Monte Carlo temperature scan with the model's ground state and spin waves (3 spins and 543 couplings per cell, supercells of some thousands of spins): 2.5 min on 2 vCPUs (AMD EPYC).", "Together these used 24 vCPU-minutes."]}}